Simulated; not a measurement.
{"formula": "Rh2MnIn", "space_group": "P4/mmm", "property": "electric field gradients and quadrupole couplings", "method": {"name": "r²SCAN", "program": "dft", "known_error": "In our tests on 74 crystals, none a known magnet or with a U, 83 quadrupole couplings lay typically 10% from the measured ones, but small ones can be far off, and in four salts with nearly degenerate d orbitals Fe's Mössbauer splittings were mostly 1.6 to 3 times too large."}, "notes": ["The gradients are for atoms at rest. Vzz is the tensor's principal value of largest size. A coupling is the size of eQVzz/h, for the isotope's tabulated quadrupole moment Q (Stone, IAEA, INDC(NDS)-0833, 2021).", "Spin–orbit coupling is left out, which can move the gradients at and beside In. In our tests it moved some heavy elements' by next to nothing, and Bi's in Bi₂Se₃ by over half.", "The gradients are those of the magnetic state, whose order, uneven filling of the orbitals or slight distortion can give a site a gradient or an asymmetry that the structure's symmetry forbids. Where it makes a site's atoms differ, the largest is given. An NQR line leaves out the hyperfine field of that order, which would split it.", "The remaining notes are on the crystal's structure and ground state.", "r²SCAN can give a metal moments that are too large, or that the real one lacks, and can choose the wrong order."], "caution": "Some of these results are doubtful; see the notes after them.", "structure": {"cell": {"a": 3.129, "c": 6.233}, "sites": [["Rh", "2g", 0, 0, 0.2388], ["Mn", "1c", 0.5, 0.5, 0], ["In", "1d", 0.5, 0.5, 0.5]], "relaxed_in": "r²SCAN", "starting_structure": "a calculated one from the Open Quantum Materials Database"}, "values": {"sites": {"Rh": {"Vzz_1e21_V_per_m2": -0.52, "asymmetry": 0.0}, "Mn": {"Vzz_1e21_V_per_m2": 0.96, "asymmetry": 0.0, "isotope": "55Mn", "quadrupole_coupling_size_MHz": 7.63, "highest_NQR_line_MHz": 2.29}, "In": {"Vzz_1e21_V_per_m2": -2.67, "asymmetry": 0.0, "Vzz_axis": "along c", "isotope": "115In", "quadrupole_coupling_size_MHz": 49.9, "highest_NQR_line_MHz": 8.32}}}, "ground_state": {"method": "r²SCAN", "program": "dft", "energy_above_hull_meV_per_atom": 27, "magnetic_order": "ferromagnetic", "kind_of_order_is_decided_in_this_method": false}, "notes_on_the_results": {"notes": ["By Löwdin's projections, In's p orbital along the axis of Vzz holds 0.83 electrons, and the two across it 0.72 each on average. These counts move charge from anions to cations, so they compare only between sites with like neighbours, and to about 0.03 electron. In our tests an imbalance of under 0.2 electron followed the gradient poorly.", "At Rh and Mn, a coarser mesh of k-points may change the gradient by up to a quarter, or by 0.04 × 10²¹ V/m² where it is small.", "The remaining notes are on the crystal's structure and ground state.", "The crystal lies 27 meV per atom above another structure of this formula, one from the Materials Project in space group Fm-3m.", "The magnetic order is undecided, since the lowest states are too close to rank with confidence."]}, "run_times": {"this_property": ["r²SCAN single point with electric field gradients, 2 runs (4 atoms, spin-polarised): 37 s (6,084 k-points) and 85 s (16,250 k-points) on 16 vCPUs (Intel Xeon).", "r²SCAN single point (4 atoms, 3,600 k-points, spin-polarised): 1.8 min on 4 vCPUs (Intel Xeon).", "Together these used 40 vCPU-minutes."]}}